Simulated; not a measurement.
{"formula": "Nb5Rh6Cu", "space_group": "Immm", "property": "electric field gradients and quadrupole couplings", "method": {"name": "r²SCAN", "program": "dft", "known_error": "In our tests on 74 crystals, 83 quadrupole couplings of various elements lay typically 10% from the measured ones, and within 25% four times in five, though small ones can be far off."}, "notes": ["The gradients are for atoms at rest. Vzz is the tensor's principal value of largest size. A coupling is the size of eQVzz/h, for the isotope's tabulated quadrupole moment Q (Stone, IAEA, INDC(NDS)-0833, 2021). A site's number counts its element's sites in the structure's order."], "structure": {"cell": {"a": 4.079, "b": 7.393, "c": 12.065}, "sites": [["Nb", "2a", 0, 0, 0], ["Nb", "4i", 0, 0, 0.3294], ["Nb", "4j", 0.5, 0, 0.1496], ["Rh", "4h", 0, 0.228, 0.5], ["Rh", "8l", 0, 0.2619, 0.1671], ["Cu", "2d", 0.5, 0, 0.5]], "relaxed_in": "r²SCAN", "starting_structure": "a calculated one from the Alexandria database"}, "values": {"sites": {"Nb1": {"Vzz_1e21_V_per_m2": -4.26, "asymmetry": 0.44, "isotope": "93Nb", "quadrupole_coupling_size_MHz": 32.9, "highest_NQR_line_MHz": 5.4}, "Nb2": {"Vzz_1e21_V_per_m2": -1.46, "asymmetry": 0.16, "isotope": "93Nb", "quadrupole_coupling_size_MHz": 11.3, "highest_NQR_line_MHz": 1.88}, "Nb3": {"Vzz_1e21_V_per_m2": 3.13, "asymmetry": 0.22, "isotope": "93Nb", "quadrupole_coupling_size_MHz": 24.2, "highest_NQR_line_MHz": 4.02}, "Rh1": {"Vzz_1e21_V_per_m2": -4.73, "asymmetry": 0.09}, "Rh2": {"Vzz_1e21_V_per_m2": 3.7, "asymmetry": 0.6}, "Cu": {"Vzz_1e21_V_per_m2": 2.22, "asymmetry": 0.69, "Vzz_axis": "along c", "isotope": "63Cu", "quadrupole_coupling_size_MHz": 11.8, "highest_NQR_line_MHz": 6.34}}}, "ground_state": {"method": "r²SCAN", "program": "dft", "energy_above_hull_meV_per_atom": 7, "magnetic_order": "none"}, "notes_on_the_results": {"notes": ["By Löwdin's projections, Cu's d orbitals hold 9.68 electrons, and dxy + dx²−y² − (dxz + dyz)/2 − dz² is +0.02, with z along the axis of Vzz. These counts move charge from anions to cations, so they compare only between sites with like neighbours, and to about 0.03 electron. A positive imbalance makes Vzz more positive, but uneven p orbitals, which aren't counted, often outweigh it.", "At Nb1, Nb2, Nb3, Rh1 and Rh2, a coarser mesh of k-points may change the gradient by up to a quarter, or by 0.04 × 10²¹ V/m² where it is small."]}, "run_times": {"this_property": ["r²SCAN single point with electric field gradients, 2 runs (12 atoms): 14 s (540 k-points) and 20 s (1,080 k-points) on 16 vCPUs (AMD EPYC).", "r²SCAN single point (12 atoms, 540 k-points): 19 s on 16 vCPUs (AMD EPYC).", "Together these used 14 vCPU-minutes."]}}